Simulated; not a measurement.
{"formula": "TiPd6Cu2", "space_group": "C2/m", "property": "orbital make-up of the electronic states", "method": {"name": "r²SCAN, with Löwdin's projections of the states", "program": "our DFT code", "known_error": "In our tests on 61 crystals, our DFT code and VASP agreed within 0.05 eV on a centre and 1 point on a share nine times in ten, but another choice of orbitals often changes a share by 10 to 60% of itself, and typically moves a centre by 0.1 eV, or by 0.3 for an early metal's d and 0.7 for a metal's p."}, "notes": ["Our DFT code projects the states on free atoms' orbitals, made orthogonal by Löwdin's method, and our own script averages over energy, so counts and shares are approximate.", "A shell's centre is the mean energy of the middle 80% of its filled states, over all its element's atoms, and its marks are the means around their 10% and 90% points. Its count includes its share of the bonds, so a formally empty shell has one too.", "Energies are from the Fermi level, and states are counted down to −12 eV, or −17 for Ti 3d. A shell may have gaps between its marks, so its centre is a mean and needn't be a level. Weight in a distant band can pull a mark far out, and the centre too.", "Densities of states are of both spins, and are converged to about 5%, except beside narrow peaks and in dips. Those at the Fermi level are averaged over about 0.1 eV, so beside a steep edge they take in its tail.", "The rest of the states lies in shells that aren't named, such as most elements' outer s, or in no orbital, as between the atoms. Most metals' empty p shells aren't projected on, so their neighbours' counts and shares take in part of that weight."], "values": {"filled_shells": {"Ti 3d": {"electrons_per_atom": 2.7, "centre_eV": -2.87, "lower_mark_eV": -5.0, "upper_mark_eV": -0.7}, "Pd 4d": {"electrons_per_atom": 9.3, "centre_eV": -3.03, "lower_mark_eV": -4.9, "upper_mark_eV": -0.9}, "Cu 3d": {"electrons_per_atom": 9.7, "centre_eV": -2.48, "lower_mark_eV": -4.1, "upper_mark_eV": -1.2}}, "states_at_the_fermi_level_per_eV_per_atom": 0.37, "mean_states_per_eV_per_atom_in_ranges_from_the_fermi_level": {"−1.5 to 0 eV": 1.17, "−0.3 to 0 eV": 0.48, "0 to 0.3 eV": 0.47, "0 to 1.5 eV": 0.66}, "shares_at_the_fermi_level_percent": {"Pd 4d": 51, "Ti 3d": 19, "Cu 3d": 6, "the rest": 24}, "states_at_the_fermi_level_per_eV_per_atom_of_its_element": {"Ti 3d": 0.63, "Pd 4d": 0.28, "Cu 3d": 0.1}}, "structure": {"cell": {"a": 8.42, "b": 3.937, "c": 8.012, "beta": 105.71}, "sites": [["Ti", "2a", 0, 0, 0], ["Pd", "4i", 0.0048, 0, 0.3189], ["Pd", "4i", 0.3353, 0, 0.4453], ["Pd", "4i", 0.3385, 0, 0.1059], ["Cu", "4i", 0.3247, 0, 0.7722]], "relaxed_in": "r²SCAN", "starting_structure": "a calculated one from the Alexandria database"}, "ground_state": {"method": "r²SCAN", "program": "our DFT code", "energy_above_hull_meV_per_atom": 38, "magnetic_order": "none"}, "notes_on_the_results": {"notes": ["Within 1.5 eV of the Fermi level the density of states, per eV and atom and averaged over about 0.1 eV, is highest (1.78) at −1.35 eV. Within 1.5 eV of the Fermi level it is lowest (0.37) at the Fermi level."]}, "run_times": {"this_property": ["Our DFT code, r²SCAN single point with density of states (9 atoms, 500 k-points, 3,249-point k-mesh for the density of states): 54 s on 16 vCPUs (AMD EPYC)."]}}